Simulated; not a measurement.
{"material": "amorphous Ge₂₀Te₄₅S₃₅", "nominal_atomic_percent": {"Ge": 20.0, "S": 35.0, "Te": 45.0}, "how_its_cells_were_made": "A learned potential (a NEP) cooled 6 melts of about 100 atoms (starting temperature 1200 K) at 0.7 K/ps, under 0.3 GPa, and another, PET-MAD, annealed them. VASP, in r²SCAN+rVV10 without spin, then relaxed each glass's atoms and volume at 0 K. The melts were cooled under a load, which was chosen to bring six trial glasses near their measured densities. So fast a quench leaves more disorder than a real glass has, and the composition may really crystallise or unmix.", "caution": "Some of these results are doubtful; see the notes after them.", "cell": "Number 3 of 6. One cell's values scatter about the glass's.", "atoms_in_the_cell": {"Ge": 20, "S": 35, "Te": 45}, "structure": {"method": "A learned potential's quench, last relaxed in r²SCAN+rVV10 by our DFT code.", "cubic_cell_side_angstrom": 14.707, "positions_angstrom": {"Ge": [[5.87, 9.37, 9.79], [4.03, 1.8, 4.63], [7.53, 6.62, 8.55], [9.2, 3.81, 7.58], [4.63, 11.52, 8.2], [3.4, 13.63, 6.48], [3.04, 5.19, 4.08], [3.55, 0.15, 13.79], [6.82, 9.25, 2.2], [8.9, 6.29, 2.08], [7.48, 7.33, 5.04], [3.14, 2.93, 1.52], [1.49, 10.35, 0.7], [3.51, 8.57, 2.81], [9.97, 0.52, 8.04], [5.75, 0.73, 1.82], [10.62, 5.98, 5.11], [8.08, 4.95, 13.41], [1.88, 11.36, 3.98], [6.43, 6.66, 11.81]], "S": [[5.35, 2.84, 1.26], [7.24, 5.78, 3.45], [3.92, 10.65, 3.51], [6.26, 5.43, 9.94], [4.34, 13.94, 0.96], [10.98, 6.05, 2.91], [2.06, 13.47, 4.75], [8.72, 8.37, 1.33], [1.54, 8.38, 1.78], [5.17, 8.48, 11.71], [8.56, 6.92, 12.43], [10.79, 2.56, 8.49], [8.98, 4.54, 0.68], [6.79, 11.35, 1.64], [5.88, 11.59, 10.06], [9.58, 5.77, 8.6], [2.71, 5.1, 1.87], [9.55, 4.05, 5.38], [6.71, 9.32, 4.45], [5.12, 8.04, 1.36], [2.69, 12.64, 8.37], [4.7, 3.92, 4.9], [6.31, 6.4, 6.71], [5.75, 0.51, 4.06], [0.96, 9.94, 5.37], [5.83, 5.21, 13.39], [9.54, 7.85, 5.65], [7.93, 8.71, 9.24], [3.52, 1.14, 6.72], [4.49, 9.31, 8.03], [3.55, 7.28, 4.65], [2.36, 1.66, 3.19], [1.25, 4.51, 5.21], [0.77, 11.93, 2.13], [5.36, 12.56, 6.37]], "Te": [[11.56, 3.94, 12.18], [14.21, 10.42, 13.72], [11.41, 13.55, 2.3], [2.43, 12.77, 12.61], [11.58, 13.93, 9.62], [12.03, 8.23, 11.11], [8.91, 3.03, 11.86], [14.35, 5.84, 3.98], [12.77, 12.46, 6.67], [14.66, 3.49, 8.68], [12.69, 5.4, 10.06], [5.43, 0.84, 12.09], [9.73, 11.9, 9.93], [12.3, 9.42, 0.68], [10.44, 11.31, 3.65], [11.83, 6.96, 14.18], [12.89, 6.36, 6.27], [13.98, 1.79, 11.34], [11.94, 9.24, 8.6], [3.13, 5.97, 9.04], [8.13, 13.87, 13.64], [8.26, 0.31, 1.39], [1.32, 7.41, 12.62], [8.22, 11.13, 14.18], [11.74, 1.67, 0.07], [3.66, 10.78, 14.1], [6.88, 2.63, 7.55], [13.31, 14.61, 13.43], [13.98, 11.09, 8.74], [14.13, 1.07, 7.46], [1.8, 2.09, 14.21], [1.42, 9.1, 10.46], [13.31, 10.43, 4.82], [10.06, 0.12, 5.47], [0.83, 7.33, 8.45], [7.56, 0.44, 9.05], [13.7, 14.59, 3.42], [1.39, 0.27, 10.39], [12.94, 1.95, 5.07], [2.38, 5.0, 11.5], [14.05, 5.38, 14.64], [10.61, 10.94, 12.3], [8.54, 12.51, 5.25], [13.33, 3.31, 1.66], [3.57, 2.05, 10.43]]}}, "density": {"method": "The volume that VASP's r²SCAN+rVV10 gave after the learned potential's quench.", "known_error": "It was about 4% under the measured density in 32 chalcogenide glasses and films.", "g_per_cm3": 4.34}, "thermal_conductivity": {"method": "Calculated by the harmonic theory of Allen and Feldman, in r²SCAN+rVV10 without spin, by our plane-wave PAW DFT code. That relaxed the cell's atoms again at its volume, to 0.003 eV/Å, and found its force constants by perturbation theory, at 300 eV and Γ. They were interpolated to 4×4×4 wavevectors. The long-ranged forces of the Born charges are left out in this cell, and the levels there are smeared by 0.05 eV. A mode's diffusivity sums its couplings to the others by the heat flux, and we gave that sum's delta function a Gaussian's standard deviation of 0.43 meV, which is four spacings of the lower half of the modes. The modes have Bose–Einstein statistics, and the structure is frozen at every temperature. Anharmonicity, the long free paths of sound waves, any electrons' heat and a film's interfaces are left out.", "known_error": "It usually reads low, and it failed its check on changes. For about 35 chalcogenide glasses and films at room temperature, it gave a median of about 0.75 of the measured value, and 0.6 to 1.15 for eight in ten. Most bulk selenides read about 0.7, as did Ge₂Sb₂Te₅, the best-measured film, while one laboratory's films and two Te-rich glasses mostly read high. It followed the changes among bulk Ge–Ga–Se glasses, but among like tellurides it did worse than assuming none. Other temperatures are unchecked, and many such glasses soften or crystallise below 600 K.", "at_300_k_w_per_m_k": 0.13, "along_x_y_and_z_at_300_k_w_per_m_k": [0.105, 0.143, 0.143], "by_temperature_w_per_m_k": {"100 K": 0.115, "150 K": 0.123, "200 K": 0.127, "250 K": 0.129, "300 K": 0.13, "400 K": 0.132, "500 K": 0.133, "600 K": 0.133}, "notes_on_the_results": {"cautions": ["Its response to a field was very uneven, or off by over 10% by the program's estimate, so it was run again without the field."]}}, "notes_on_the_results": {"caution": ["Some or all of this glass's cells have partly unmixed, into domains about as wide as a cell. So the values can depend on the cell's size, and needn't be a uniform glass's. "]}, "run_times": ["r²SCAN+rVV10 relaxation, perturbation theory with a field and Allen–Feldman sums in our DFT code (100 atoms): 960 s on 16 vCPUs (AMD EPYC).", "r²SCAN+rVV10 relaxation, perturbation theory and Allen–Feldman sums in our DFT code (100 atoms): 863 s on 16 vCPUs (AMD EPYC)."]}